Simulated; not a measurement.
{"formula": "Sr2IrB10", "space_group": "Pbam", "property": "plasma frequency and Fermi velocity", "method": {"name": "r²SCAN", "program": "The DFT code and BoltzTraP2 26.3.1", "known_error": "In our tests on 28 metals, its plasma frequencies missed the measured ones by 13% in the median and were mostly too high, most of all in the magnets Fe and FeSn, at 1.7 and 2.6 times the measured."}, "notes": ["BoltzTraP2 interpolated the bands from 336 irreducible k-points. The sums over the Fermi surface are at 300 K, without spin–orbit coupling. The plasma frequency is Drude's, unscreened. All electrons are taken to have one mean free path λ, which isn't calculated. Correlations that make electrons heavier are left out."], "values": {"plasma_frequency_eV": 2.72, "rms_fermi_velocity_1e5_m_per_s": 3.93, "resistivity_times_mean_free_path_1e-16_ohm_m2": 29.0, "lowest_plasma_frequency_eV": 2.18, "highest_plasma_frequency_eV": 3.51, "resistivity_times_mean_free_path_along_best_axis_1e-16_ohm_m2": 18.2, "resistivity_times_mean_free_path_along_worst_axis_1e-16_ohm_m2": 44.5}, "structure": {"cell": {"a": 5.801, "b": 11.572, "c": 4.253}, "sites": [["Sr", "4g", 0.2052, 0.3647, 0], ["Ir", "2b", 0, 0, 0.5], ["B", "4h", 0.0512, 0.1917, 0.5], ["B", "4h", 0.1209, 0.5436, 0.5], ["B", "4h", 0.1446, 0.6966, 0.5], ["B", "8i", 0.2137, 0.1171, 0.2008]], "relaxed_in": "r²SCAN", "starting_structure": "a calculated one from the Alexandria database"}, "ground_state": {"method": "r²SCAN", "program": "dft", "energy_above_hull_meV_per_atom": 91, "magnetic_order": "none"}, "notes_on_the_results": {"notes": ["The plasma frequency is 3.51 eV along c, 2.26 along b and 2.18 along a, with a root mean square of 2.72. On their own k-mesh, these sums have 0.20 states per eV and atom at the Fermi level.", "The resistivity times λ is 18.2 × 10⁻¹⁶ Ω m² along c, 38.7 along a and 44.5 along b, with a harmonic mean of 29.0."]}, "run_times": {"this_property": ["r²SCAN single point with band energies, 5 runs (26 atoms, 180 k-points): from 14 s (bands at 138 k-points) to 48 s (bands at 56 k-points) on 16 vCPUs, summing to 2.0 min.", "BoltzTraP2, band interpolation and Boltzmann transport, 3 runs (26 atoms, 6 bands): from 2 s (138 irreducible k-points) to 4 s (56 irreducible k-points) on 4 vCPUs (Intel Xeon), summing to 9 s.", "Together these used 33 vCPU-minutes."]}}